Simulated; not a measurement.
{"formula": "Sr3Pd4Zn2", "space_group": "C2/m", "property": "electric field gradients and quadrupole couplings", "method": {"name": "r²SCAN", "program": "our DFT code", "known_error": "In our tests on 74 crystals, 83 quadrupole couplings of various elements lay typically 10% from the measured ones, and within 25% four times in five, though small ones can be far off."}, "notes": ["The gradients are for atoms at rest. Vzz is the tensor's principal value of largest size. A coupling is the size of eQVzz/h, for the isotope's tabulated quadrupole moment Q (Stone, IAEA, INDC(NDS)-0833, 2021). A site's number counts its element's sites in the structure's order."], "caution": "Some of these results are doubtful; see the notes after them.", "values": {"sites": {"Sr1": {"Vzz_1e21_V_per_m2": -7.68, "asymmetry": 0.46, "isotope": "87Sr", "quadrupole_coupling_size_MHz": 56.7, "highest_NQR_line_MHz": 9.28}, "Sr2": {"Vzz_1e21_V_per_m2": -5.27, "asymmetry": 0.72, "isotope": "87Sr", "quadrupole_coupling_size_MHz": 38.9, "highest_NQR_line_MHz": 6.2}, "Pd1": {"Vzz_1e21_V_per_m2": -10.3, "asymmetry": 0.83, "isotope": "105Pd", "quadrupole_coupling_size_MHz": 164, "highest_NQR_line_MHz": 44.6}, "Pd2": {"Vzz_1e21_V_per_m2": 8.51, "asymmetry": 0.01, "isotope": "105Pd", "quadrupole_coupling_size_MHz": 136, "highest_NQR_line_MHz": 40.8}, "Zn": {"Vzz_1e21_V_per_m2": 6.91, "asymmetry": 0.56, "Vzz_axis": "at 82° to its shortest bond (to Pd)", "isotope": "67Zn", "quadrupole_coupling_size_MHz": 20.4, "highest_NQR_line_MHz": 5.79}}}, "structure": {"cell": {"a": 10.902, "b": 4.378, "c": 8.838, "beta": 100.77}, "sites": [["Sr", "2a", 0, 0, 0], ["Sr", "4i", 0.3788, 0, 0.6186], ["Pd", "4i", 0.0916, 0, 0.6397], ["Pd", "4i", 0.2673, 0, 0.9124], ["Zn", "4i", 0.3191, 0, 0.2154]], "relaxed_in": "r²SCAN", "starting_structure": "a calculated one from the Alexandria database"}, "ground_state": {"method": "r²SCAN", "program": "our DFT code", "energy_above_hull_meV_per_atom": 9, "magnetic_order": "none"}, "notes_on_the_results": {"notes": ["The gradient at Pd1 and Pd2 is what is left of large parts that cancel. In our repeats of gradients over 0.3 × 10²¹ V/m² that passed our other checks, our DFT code's and VASP's sizes differed by over a quarter at 3 of 36 sites of Pd and 12 of 55 of Pt.", "At Sr1, Sr2, Pd1 and Pd2, a coarser mesh of k-points may change the gradient by up to a quarter, or by 0.04 × 10²¹ V/m² where it is small.", "Where the asymmetry is near 1, Vzz's sign and axis say little."]}, "run_times": {"this_property": ["Our DFT code, r²SCAN single point with electric field gradients, 2 runs (9 atoms): 19 s (960 k-points) and 39 s (1,920 k-points) on 16 vCPUs (AMD EPYC)."]}}